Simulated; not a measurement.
{"formula": "BaZrO3", "space_group": "I4/mcm", "property": "surface energy and band edges", "of": {"face": "(1 1 0)", "terminations": ["ZrO2, with BaO at 2.10 Å beneath it as cut", "BaO, with ZrO2 at 2.10 Å beneath it as cut"]}, "method": {"name": "r²SCAN on a slab, with HSE06 for the band edges that are marked so", "program": "dft", "known_error": "In our tests on ten faces, ionisation energies were on average 0.4 eV off in HSE06 and 0.8 in r²SCAN, and up to 1.1 and 1.7 too low (MgO), and seven faces' affinities 0.3 and 0.4 eV off on average, and up to 0.9 and 1.2; the surface energy is untested."}, "notes": ["The band edges are the crystal's own, and leave out the face's states in the gap, which either side may hold.", "The cut breaks 22.6 Ba–O (2.93 to 3.02 Å) and 5.7 Zr–O (2.10 Å) bonds per nm², for the two new faces together.", "The slab's two sides differ, so its energy and stress are their means, and any pair of numbers is in the order of the terminations.", "The slab is bare and stoichiometric. A learned potential (PET-OMat) chose its cut and starting positions, from which r²SCAN relaxed it, with its middle held. A reconstruction may have been missed.", "The remaining notes are on the crystal's structure and ground state.", "The gap in r²SCAN is typically 20 to 30% too narrow, by our tests."], "structure": {"cell": {"a": 5.946, "c": 8.412}, "sites": [["Ba", "4b", 0, 0.5, 0.25], ["Zr", "4c", 0, 0, 0], ["O", "4a", 0, 0, 0.25], ["O", "8h", 0.2429, 0.7429, 0]], "relaxed_in": "r²SCAN", "starting_structure": "a calculated one from the Materials Project", "slab": {"atoms": 50, "thickness_A": 21.0, "surface_cell": {"a": 5.95, "b": 5.95, "gamma": 90.0}}}, "values": {"mean_surface_energy_J_per_m2": 1.17, "ionisation_energy_eV": [5.7, 3.99], "electron_affinity_eV": [1.96, 0.25], "ionisation_energy_hse06_eV": [6.3, 4.65], "electron_affinity_hse06_eV": [1.6, -0.05], "filled_surface_states_above_valence_top_eV": 0.76, "mean_tensile_surface_stress_averaged_over_directions_N_per_m": 1.6, "outer_atoms_move_out_from_slab_middle_A": [{"O": -0.09, "Zr": -0.12}, {"O": -0.03, "Ba": -0.16}]}, "ground_state": {"method": "r²SCAN", "program": "dft", "energy_above_hull_meV_per_atom": 0, "magnetic_order": "none"}, "run_times": {"this_property": ["The learned potential PET-OMat, first guess at the structure, which DFT may not use (10 atoms): 9 s on 4 vCPUs (AMD EPYC).", "The learned potential PET-OMat, screening and relaxations of candidate slabs, 3 runs (at most 128 atoms): from 39 s (1 face) to 6.6 min (12 faces) on 16 vCPUs, summing to 8.2 min.", "r²SCAN single point, 5 runs (cell with vacuum): from 11 s (50 atoms, 16 k-points) to 23 s (60 atoms, 12 k-points) on 16 vCPUs (AMD EPYC), summing to 86 s.", "r²SCAN single point, 9 runs: from 7 s (10 atoms, 96 k-points) to 32 s (40 atoms, 12 k-points, cell with vacuum) on 4 vCPUs (AMD EPYC), summing to 2.7 min.", "r²SCAN relaxation in a fixed cell, 6 runs (cell with vacuum): from 11 s (30 atoms, 9 k-points, 5 steps) to 25 s (60 atoms, 6 k-points, 7 steps) on 16 vCPUs, summing to 98 s.", "r²SCAN single point with band energies, 3 runs (cell with vacuum): from 28 s (50 atoms, 16 k-points, bands at 24 k-points) to 45 s (60 atoms, 12 k-points, bands at 22 k-points) on 16 vCPUs (AMD EPYC), summing to 1.7 min.", "r²SCAN single point with band energies (10 atoms, 75 k-points, bands at 1 k-point): 6 s on 4 vCPUs (AMD EPYC).", "HSE06 single point (10 atoms, 75 k-points): 8 s on 16 vCPUs (AMD EPYC).", "HSE06 single point, 3 runs (cell with vacuum): from 2.1 min (30 atoms, 9 k-points) to 5.9 min (40 atoms, 6 k-points) on 16 vCPUs, summing to 12 min.", "Together these used 6.9 vCPU-hours.", "These runs were for 3 cuts of its faces together."]}}